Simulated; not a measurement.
{"molecule": "WOCl4(thf)", "what": "How tetrachlorooxo(tetrahydrofuran)tungsten ionises, takes up an electron and breaks into ions, in the gas", "formula": "C4H8Cl4O2W", "ligands": {"thf": "tetrahydrofuran"}, "about": "Each species is calculated as one molecule in vacuum, in its lowest form found. Molecules are chosen to fill series, and some have never been made.", "series": ["The ions of WOCl4L (L neutral), in the gas", "Ions by the loss of O from WOCl4L (L neutral), in the gas", "Ions by the loss of Cl from WOCl4L (L neutral), in the gas", "Ions by the loss of L from WOCl4L (L neutral), in the gas"], "method": {"program": "PySCF 2.15.1, with density fitting. Our own code converges most of its orbitals, by direct minimisation, moves the atoms, and does some of its sums in a faster order.", "structures": "Relaxed in ωB97X-D3(BJ) and def2-TZVP (def2-SVP on C and H past 12 atoms), with core potentials beyond Kr, and with diffuse s and p functions for an anion. Differences of its forces gave the harmonic vibrations. Hirshfeld's charges and spins rest on spherical, spin-restricted Hartree–Fock atoms in their ground configurations, with fractional fillings.", "search": "A neutral's shapes, conformers and spins were searched with the learned potential OrbMol-v2, and then with DFT. Each ion was relaxed in its likely spins, first in def2-SVP, from the neutral's structure, from forms that the potential proposed and, with up to 8 atoms, from stretched and bent ones. It's the lowest form that any start reached, even if its bonds changed. Other isomers weren't searched for, and may lie lower.", "energies": "Differences of single points on those structures, with all electrons and scalar relativity (X2C), in x2c-TZVPPall with diffuse s, p and d functions (on H, x2c-TZVPall with a diffuse s). Each electronic state is the lowest found in ωB97X-D3(BJ), and the other methods start from it. Open shells are unrestricted, and so is a singlet where that was found to lower it. The main method is ωB97M-V, whose VV10 term is added after convergence, and B2GP-PLYP is a double hybrid. Each species has the spin that is lowest in ωB97M-V, unless all three other functionals put another lower. PBE0, and r²SCAN more so, tend to spread a hole or an extra electron too widely, which makes such ions too stable. An anion counts only if it holds its electron, in ωB97M-V and at its own structure, since the energy of one that doesn't depends on the basis.", "shared_terms": "Every method's value includes the same spin–orbit shift, from two-component X2C with Boettger's screening, in a split-valence basis, with 30% exact and 70% non-collinear Slater exchange, whose spin part is scaled where a transition metal's spin would otherwise change. In tests that scaling itself lowered a state by up to 0.14 eV (2% of an ionisation energy), and which states had it isn't recorded. The shift can also miss much of a degenerate level's lowering, which matters most in small radicals of heavy metals. Adiabatic values and thresholds are for 0 K, with the same unscaled zero-point energies. Vertical ones have none. An affinity is positive where the anion lies below the neutral.", "neutrals_whose_search_was_refined_in_PBE0-D3(BJ)_in_dft": ["WOCl4(thf)", "WOCl4", "THF"]}, "checks_against_measurements": ["On 24 measured vertical ionisation energies of transition metals' compounds (d⁰ and d¹⁰ halides and oxides, metallocenes and two carbonyls), ωB97M-V is off by a mean of 0.22 eV (2.3%), which passes the limit of 5% that was set beforehand, as do its trends. It had no case like this one, so this counts as unchecked.", "On 23 measured adiabatic ionisation energies of transition metals' compounds (small oxides, carbonyls, Cp compounds and three monofluorides), ωB97M-V is off by a mean of 0.22 eV (2.9%), which passes the limit of 5% that was set beforehand, as do its trends. It had no case like this one, so this counts as unchecked.", "On 36 measured adiabatic electron affinities of transition metals' compounds (mostly oxides and carbonyls, with only two halides), ωB97M-V is off by a mean of 0.20 eV (9.8%), which passes the limit of 12% that was set beforehand, as do its trends. It had no case like this one, so this counts as unchecked.", "On 14 measured vertical detachment energies (two thirds of them of metal halides' closed-shell anions), ωB97M-V is off by a mean of 0.13 eV (2.7%), but that is too few to judge. It gave no value for 1 more. Its mean signed error is -2.0%, and its largest is 0.22 eV. Its differences between related molecules are 17% off, and 5 of the 5 that are clearly not zero have the right sign. The other methods' mean errors are PBE0-D3(BJ) 11.1% on 14, r²SCAN-D4 15.0% on 14, B2GP-PLYP-D3(BJ) 5.4% on 14, CCSD(T) 1.2% on 14.", "On 16 measured thresholds of dissociative ionisation (of halomethanes, three hydrides and three carbonyls), ωB97M-V is off by a mean of 0.25 eV (2.1%), which passes the limit of 3% that was set beforehand, as do its trends. It had no case like this one, so this counts as unchecked.", "Vertical affinities and the other thresholds have no check of their own."], "check_of_the_search": "120 of these molecules, of up to 25 atoms, were drawn at random and calculated again from other starts, with twice the search. Of 63 main-group ones, 59 kept their ionisation energies and adiabatic affinity within 0.05 eV (about 0.5% of an ionisation energy), and in 1 a value changed by over 0.2 eV or only one search found the ion. Of 57 with a transition metal, 54 kept their ionisation energies and adiabatic affinity within 0.05 eV (about 0.5% of an ionisation energy), and in none a value changed by over 0.2 eV or only one search found the ion.", "check_in_a_second_code": "Psi4 1.11 repeated ωB97M-V's single points for 56 small molecules drawn at random, from its own first guess and with no search for the electronic state. Of 99 adiabatic ionisation energies and affinities, 88 agree within 0.02 eV (about 0.2% of an ionisation energy, or 1% of an affinity), and 9 differ by over 0.1 eV. In 8 of those Psi4's total energies are the higher, as they would be if it stopped in a higher state. The median difference is 0.3 meV. ", "doubts": ["Some of these results are doubtful; see the notes after them."], "ionisation": {"vertical_ionisation_energy": {"eV": {"ωB97M-V": 10.61, "PBE0-D3(BJ)": 10.06, "r²SCAN-D4": 9.67, "B2GP-PLYP-D3(BJ)": 10.65}, "agreement": "They agree on its sign, and span 0.98 eV (9% of ωB97M-V's).", "of_which_eV": {"spin–orbit": -0.01}}, "adiabatic_ionisation_energy": {"eV": {"ωB97M-V": 9.56, "PBE0-D3(BJ)": 9.39, "r²SCAN-D4": 9.31, "B2GP-PLYP-D3(BJ)": 9.47}, "agreement": "They agree on its sign, and span 0.25 eV (3% of ωB97M-V's).", "of_which_eV": {"zero-point": 0.0, "spin–orbit": -0.01}}, "the_ion's_relaxation_from_the_neutral's_structure_in_ωB97M-V_eV": -1.04, "the_orbital_that_is_emptied_in_ωB97M-V": {"percent_on": {"O 2p": 59, "H 1s": 18, "C 2p": 11, "Cl 3p": 10}, "rms_radius_Å": 1.8, "without_that_electron_it_is_a": "doublet"}}, "attachment": {"vertical_electron_affinity": {"eV": {"ωB97M-V": 3.15, "PBE0-D3(BJ)": 2.89, "r²SCAN-D4": 2.68, "B2GP-PLYP-D3(BJ)": 2.78}, "agreement": "They agree on its sign, and span 0.47 eV (15% of ωB97M-V's).", "of_which_eV": {"spin–orbit": 0.02}}, "adiabatic_electron_affinity": {"eV": {"ωB97M-V": 3.44, "PBE0-D3(BJ)": 3.14, "r²SCAN-D4": 2.95, "B2GP-PLYP-D3(BJ)": 3.07}, "agreement": "They agree on its sign, and span 0.49 eV (14% of ωB97M-V's).", "of_which_eV": {"zero-point": 0.03, "spin–orbit": 0.01}}, "anion's_vertical_detachment_energy": {"eV": {"ωB97M-V": 3.66, "PBE0-D3(BJ)": 3.36, "r²SCAN-D4": 3.12, "B2GP-PLYP-D3(BJ)": 3.24}, "agreement": "They agree on its sign, and span 0.54 eV (15% of ωB97M-V's).", "of_which_eV": {"spin–orbit": 0.02}}, "the_ion's_relaxation_from_the_neutral's_structure_in_ωB97M-V_eV": -0.26, "the_extra_electron's_orbital_in_the_relaxed_anion_in_ωB97M-V": {"percent_on": {"W 5d": 68, "Cl 3p": 29}, "rms_radius_Å": 1.7, "without_that_electron_it_is_a": "singlet"}}, "breaking": {"a_threshold_is": "The least energy that an electron has to bring, for two parts at rest in their lowest forms. An ion can appear later than that, since no barrier or rate of breaking is calculated, and attachment happens only at the molecule's resonances, which aren't calculated either. A negative threshold means that the step gives out energy. To break a bond into neutrals or an ion pair, an electron usually has to excite the molecule first, which can take several eV more than the energy given. Only the breaks that are listed were calculated, and another, such as one within a ligand or the loss of H2 or HX, may need less.", "breaks": [{"parts": [{"species": "WCl4(thf)", "name": "tetrachloro(tetrahydrofuran)tungsten", "spins": {"WCl4(thf)": "triplet", "WCl4(thf)⁺": "doublet", "WCl4(thf)⁻": "quartet"}, "in_ωB97M-V_eV": {"adiabatic ionisation energy": 7.42, "adiabatic electron affinity": 2.0}}, {"species": "O", "name": "oxygen atom", "spins": {"O": "triplet", "O⁺": "quartet", "O⁻": "doublet"}, "in_ωB97M-V_eV": {"adiabatic ionisation energy": 13.79, "adiabatic electron affinity": 1.47}}], "thresholds": [{"bond dissociation energy at 0 K": "WOCl4(thf) → WCl4(thf) + O", "eV": {"ωB97M-V": 5.64, "PBE0-D3(BJ)": 5.78, "r²SCAN-D4": 6.25, "B2GP-PLYP-D3(BJ)": 6.27}, "agreement": "They agree on its sign, and span 0.63 eV (11% of ωB97M-V's).", "of_which_eV": {"zero-point": -0.1, "spin–orbit": -0.03}}, {"dissociative ionisation": "e⁻ + WOCl4(thf) → WCl4(thf)⁺ + O + 2 e⁻", "eV": {"ωB97M-V": 13.06, "PBE0-D3(BJ)": 12.97, "r²SCAN-D4": 13.27, "B2GP-PLYP-D3(BJ)": 13.37}, "agreement": "They agree on its sign, and span 0.40 eV (3% of ωB97M-V's).", "of_which_eV": {"zero-point": -0.09, "spin–orbit": -0.03}, "dissociation_energy_of_WOCl4(thf)⁺_into_these_in_ωB97M-V_eV": 3.5}, {"dissociative ionisation": "e⁻ + WOCl4(thf) → WCl4(thf) + O⁺ + 2 e⁻", "eV": {"ωB97M-V": 19.43, "PBE0-D3(BJ)": 19.61, "r²SCAN-D4": 19.94, "B2GP-PLYP-D3(BJ)": 19.92}, "agreement": "They agree on its sign, and span 0.51 eV (3% of ωB97M-V's).", "of_which_eV": {"zero-point": -0.1, "spin–orbit": -0.03}, "dissociation_energy_of_WOCl4(thf)⁺_into_these_in_ωB97M-V_eV": 9.87}, {"dissociative attachment": "e⁻ + WOCl4(thf) → WCl4(thf)⁻ + O", "eV": {"ωB97M-V": 3.65, "PBE0-D3(BJ)": 3.98, "r²SCAN-D4": 4.56, "B2GP-PLYP-D3(BJ)": 4.5}, "agreement": "They agree on its sign, and span 0.91 eV (25% of ωB97M-V's).", "of_which_eV": {"zero-point": -0.14, "spin–orbit": -0.03}, "dissociation_energy_of_WOCl4(thf)⁻_into_these_in_ωB97M-V_eV": 7.08}, {"dissociative attachment": "e⁻ + WOCl4(thf) → WCl4(thf) + O⁻", "eV": {"ωB97M-V": 4.18, "PBE0-D3(BJ)": 4.41, "r²SCAN-D4": 4.76, "B2GP-PLYP-D3(BJ)": 4.89}, "agreement": "They agree on its sign, and span 0.71 eV (17% of ωB97M-V's).", "of_which_eV": {"zero-point": -0.1, "spin–orbit": -0.03}, "dissociation_energy_of_WOCl4(thf)⁻_into_these_in_ωB97M-V_eV": 7.61}, {"ion pair": "e⁻ + WOCl4(thf) → WCl4(thf)⁺ + O⁻ + e⁻", "eV": {"ωB97M-V": 11.59, "PBE0-D3(BJ)": 11.6, "r²SCAN-D4": 11.78, "B2GP-PLYP-D3(BJ)": 12.0}, "agreement": "They agree on its sign, and span 0.41 eV (4% of ωB97M-V's).", "of_which_eV": {"zero-point": -0.09, "spin–orbit": -0.03}}]}, {"parts": [{"species": "WOCl3(thf)", "name": "trichlorooxo(tetrahydrofuran)tungsten", "spins": {"WOCl3(thf)": "doublet", "WOCl3(thf)⁺": "singlet", "WOCl3(thf)⁻": "singlet"}, "in_ωB97M-V_eV": {"adiabatic ionisation energy": 7.61, "adiabatic electron affinity": 1.68}}, {"species": "Cl", "name": "chlorine atom", "spins": {"Cl": "doublet", "Cl⁺": "triplet", "Cl⁻": "singlet"}, "in_ωB97M-V_eV": {"adiabatic ionisation energy": 12.99, "adiabatic electron affinity": 3.59}}], "thresholds": [{"bond dissociation energy at 0 K": "WOCl4(thf) → WOCl3(thf) + Cl", "eV": {"ωB97M-V": 2.42, "PBE0-D3(BJ)": 2.6, "r²SCAN-D4": 2.82, "B2GP-PLYP-D3(BJ)": 2.73}, "agreement": "They agree on its sign, and span 0.40 eV (17% of ωB97M-V's).", "of_which_eV": {"zero-point": -0.05, "spin–orbit": -0.07}}, {"dissociative ionisation": "e⁻ + WOCl4(thf) → WOCl3(thf)⁺ + Cl + 2 e⁻", "eV": {"ωB97M-V": 10.03, "PBE0-D3(BJ)": 9.97, "r²SCAN-D4": 9.97, "B2GP-PLYP-D3(BJ)": 9.97}, "agreement": "They agree on its sign, and span 0.06 eV (1% of ωB97M-V's).", "of_which_eV": {"zero-point": -0.03, "spin–orbit": -0.06}, "dissociation_energy_of_WOCl4(thf)⁺_into_these_in_ωB97M-V_eV": 0.47}, {"dissociative ionisation": "e⁻ + WOCl4(thf) → WOCl3(thf) + Cl⁺ + 2 e⁻", "eV": {"ωB97M-V": 15.41, "PBE0-D3(BJ)": 15.58, "r²SCAN-D4": 15.85, "B2GP-PLYP-D3(BJ)": 15.61}, "agreement": "They agree on its sign, and span 0.44 eV (3% of ωB97M-V's).", "of_which_eV": {"zero-point": -0.05, "spin–orbit": -0.04}, "dissociation_energy_of_WOCl4(thf)⁺_into_these_in_ωB97M-V_eV": 5.84}, {"dissociative attachment": "e⁻ + WOCl4(thf) → WOCl3(thf)⁻ + Cl", "eV": {"ωB97M-V": 0.75, "PBE0-D3(BJ)": 1.2, "r²SCAN-D4": 1.59, "B2GP-PLYP-D3(BJ)": 1.3}, "agreement": "They agree on its sign, and span 0.84 eV (112% of ωB97M-V's).", "of_which_eV": {"zero-point": -0.07, "spin–orbit": -0.14}, "dissociation_energy_of_WOCl4(thf)⁻_into_these_in_ωB97M-V_eV": 4.18}, {"dissociative attachment": "e⁻ + WOCl4(thf) → WOCl3(thf) + Cl⁻", "eV": {"ωB97M-V": -1.16, "PBE0-D3(BJ)": -0.92, "r²SCAN-D4": -0.75, "B2GP-PLYP-D3(BJ)": -0.78}, "agreement": "They agree on its sign, and span 0.41 eV (35% of ωB97M-V's).", "of_which_eV": {"zero-point": -0.05, "spin–orbit": -0.03}, "dissociation_energy_of_WOCl4(thf)⁻_into_these_in_ωB97M-V_eV": 2.27}, {"ion pair": "e⁻ + WOCl4(thf) → WOCl3(thf)⁺ + Cl⁻ + e⁻", "eV": {"ωB97M-V": 6.44, "PBE0-D3(BJ)": 6.45, "r²SCAN-D4": 6.4, "B2GP-PLYP-D3(BJ)": 6.46}, "agreement": "They agree on its sign, and span 0.06 eV (1% of ωB97M-V's).", "of_which_eV": {"zero-point": -0.03, "spin–orbit": -0.02}}]}, {"parts": [{"species": "WOCl4", "name": "tetrachlorooxotungsten", "spins": {"WOCl4": "singlet", "WOCl4⁺": "doublet", "WOCl4⁻": "doublet"}, "in_ωB97M-V_eV": {"adiabatic ionisation energy": 10.39, "adiabatic electron affinity": 3.85}}, {"species": "THF", "name": "tetrahydrofuran", "spins": {"THF": "singlet", "THF⁺": "doublet"}, "in_ωB97M-V_eV": {"adiabatic ionisation energy": 9.22}, "notes": ["No form of THF⁻ was found that holds its electron and lies less than 1 eV above THF, in ωB97X-D3(BJ) and without zero-point energy."]}], "thresholds": [{"bond dissociation energy at 0 K": "WOCl4(thf) → WOCl4 + THF", "eV": {"ωB97M-V": 0.93, "PBE0-D3(BJ)": 0.83, "r²SCAN-D4": 0.84, "B2GP-PLYP-D3(BJ)": 1.02}, "agreement": "They agree on its sign, and span 0.19 eV (20% of ωB97M-V's).", "of_which_eV": {"zero-point": -0.07, "spin–orbit": -0.01}}, {"dissociative ionisation": "e⁻ + WOCl4(thf) → WOCl4⁺ + THF + 2 e⁻", "eV": {"ωB97M-V": 11.32, "PBE0-D3(BJ)": 11.07, "r²SCAN-D4": 11.04, "B2GP-PLYP-D3(BJ)": 11.33}, "agreement": "They agree on its sign, and span 0.29 eV (3% of ωB97M-V's).", "of_which_eV": {"zero-point": -0.07, "spin–orbit": -0.02}, "dissociation_energy_of_WOCl4(thf)⁺_into_these_in_ωB97M-V_eV": 1.75}, {"dissociative ionisation": "e⁻ + WOCl4(thf) → WOCl4 + THF⁺ + 2 e⁻", "eV": {"ωB97M-V": 10.15, "PBE0-D3(BJ)": 9.88, "r²SCAN-D4": 9.75, "B2GP-PLYP-D3(BJ)": 10.34}, "agreement": "They agree on its sign, and span 0.59 eV (6% of ωB97M-V's).", "of_which_eV": {"zero-point": -0.17, "spin–orbit": -0.01}, "dissociation_energy_of_WOCl4(thf)⁺_into_these_in_ωB97M-V_eV": 0.59}, {"dissociative attachment": "e⁻ + WOCl4(thf) → WOCl4⁻ + THF", "eV": {"ωB97M-V": -2.92, "PBE0-D3(BJ)": -2.74, "r²SCAN-D4": -2.53, "B2GP-PLYP-D3(BJ)": -2.5}, "agreement": "They agree on its sign, and span 0.42 eV (14% of ωB97M-V's).", "of_which_eV": {"zero-point": -0.09, "spin–orbit": -0.01}, "dissociation_energy_of_WOCl4(thf)⁻_into_these_in_ωB97M-V_eV": 0.52}, {"ion pair": "e⁻ + WOCl4(thf) → WOCl4⁻ + THF⁺ + e⁻", "eV": {"ωB97M-V": 6.3, "PBE0-D3(BJ)": 6.32, "r²SCAN-D4": 6.39, "B2GP-PLYP-D3(BJ)": 6.83}, "agreement": "They agree on its sign, and span 0.53 eV (8% of ωB97M-V's).", "of_which_eV": {"zero-point": -0.19, "spin–orbit": -0.01}}]}], "notes": ["In ωB97M-V the lowest dissociative ionisation here is e⁻ + WOCl4(thf) → WOCl3(thf)⁺ + Cl + 2 e⁻, at 10.03 eV. Another is lower in PBE0-D3(BJ) and r²SCAN-D4.", "In ωB97M-V the lowest dissociative attachment here is e⁻ + WOCl4(thf) → WOCl4⁻ + THF, at -2.92 eV. It's the lowest in the other methods too."]}, "structures": [{"species": "WOCl4(thf)", "spin": "singlet", "in_ωB97X-D3(BJ)": {"parts": [{"part": "W", "count": 1, "Hirshfeld_charge_e": 0.64}, {"part": "O", "count": 1, "distances_Å": {"W–O": 1.664}, "Hirshfeld_charge_e": -0.23}, {"part": "Cl", "count": 4, "distances_Å": {"W–Cl": 2.306}, "Hirshfeld_charge_e": -0.15}, {"part": "thf", "count": 1, "distances_Å": {"W–O": 2.348}, "Hirshfeld_charge_e": 0.18}], "angles_degrees": {"Cl–W–Cl": [89, 163, 164], "Cl–W–O": [82, 98], "O–W–O": [180]}, "zero_point_energy_eV": 3.526, "atoms_Å": "W 0.000 0.000 0.000; O -0.249 0.784 -1.446; Cl -0.119 -2.169 -0.772; Cl -2.202 -0.155 0.659; Cl 0.220 1.854 1.353; Cl 2.297 -0.143 -0.101; C 0.238 -2.745 3.731; C 1.102 -1.582 4.220; C 1.489 -0.906 2.914; O 0.345 -1.109 2.040; C -0.558 -2.096 2.610; H -0.416 -3.165 4.508; H 0.870 -3.556 3.336; H 0.508 -0.897 4.848; H 1.983 -1.899 4.795; H 1.666 0.174 2.992; H 2.362 -1.383 2.443; H -0.859 -2.779 1.806; H -1.445 -1.564 2.984"}}, {"species": "WOCl4(thf)⁺", "spin": "doublet", "⟨S²⟩_in_ωB97M-V": 0.76, "starts_relaxed": {"by the learned potential": 21, "by DFT": 3}, "in_ωB97X-D3(BJ)": {"parts": [{"part": "W", "count": 1, "Hirshfeld_charge_e": 0.68, "Hirshfeld_spin": 0.01}, {"part": "O", "count": 1, "distances_Å": {"W–O": 1.665}, "Hirshfeld_charge_e": -0.2, "Hirshfeld_spin": 0.0}, {"part": "Cl", "count": 1, "distances_Å": {"W–Cl": 2.233}, "Hirshfeld_charge_e": -0.01, "Hirshfeld_spin": 0.0}, {"part": "Cl", "count": 1, "distances_Å": {"W–Cl": 2.212}, "Hirshfeld_charge_e": 0.02, "Hirshfeld_spin": 0.0}, {"part": "Cl", "count": 1, "distances_Å": {"W–Cl": 2.377}, "Hirshfeld_charge_e": 0.04, "Hirshfeld_spin": 0.39}, {"part": "Cl", "count": 1, "distances_Å": {"W–Cl": 2.573}, "Hirshfeld_charge_e": 0.04, "Hirshfeld_spin": 0.6}, {"part": "thf", "count": 1, "distances_Å": {"W–O": 2.11}, "Hirshfeld_charge_e": 0.43, "Hirshfeld_spin": 0.0}], "angles_degrees": {"Cl–W–Cl": [62, 90, 91, 92, 96, 152], "Cl–W–O": [82, 86, 99, 100, 106, 159, 171], "O–W–O": [88]}, "zero_point_energy_eV": 3.528, "atoms_Å": "W 0.000 0.000 0.000; O 1.096 0.962 -0.803; Cl -0.386 -1.735 -1.352; Cl 1.359 -1.060 1.385; Cl -0.669 1.534 1.687; Cl -1.993 -0.652 1.490; C -2.629 2.734 -2.239; C -3.298 1.396 -2.561; C -2.898 0.537 -1.380; O -1.519 0.983 -1.084; C -1.274 2.322 -1.691; H -3.203 3.284 -1.477; H -2.519 3.384 -3.118; H -2.906 0.970 -3.498; H -4.391 1.472 -2.648; H -2.849 -0.542 -1.575; H -3.499 0.733 -0.481; H -0.512 2.167 -2.466; H -0.880 2.969 -0.897"}}, {"species": "WOCl4(thf)⁻", "spin": "doublet", "⟨S²⟩_in_ωB97M-V": 0.76, "starts_relaxed": {"by the learned potential": 21, "by DFT": 3}, "in_ωB97X-D3(BJ)": {"parts": [{"part": "W", "count": 1, "Hirshfeld_charge_e": 0.48, "Hirshfeld_spin": 0.81}, {"part": "O", "count": 1, "distances_Å": {"W–O": 1.672}, "Hirshfeld_charge_e": -0.31, "Hirshfeld_spin": -0.04}, {"part": "Cl", "count": 4, "distances_Å": {"W–Cl": 2.384}, "Hirshfeld_charge_e": -0.3, "Hirshfeld_spin": 0.05}, {"part": "thf", "count": 1, "distances_Å": {"W–O": 2.416}, "Hirshfeld_charge_e": 0.02, "Hirshfeld_spin": 0.01}], "angles_degrees": {"Cl–W–Cl": [88, 160, 161], "Cl–W–O": [80, 81, 99, 100], "O–W–O": [180]}, "zero_point_energy_eV": 3.491, "atoms_Å": "W 0.000 0.000 0.000; O -0.247 0.787 -1.455; Cl -0.126 -2.265 -0.732; Cl -2.260 -0.178 0.731; Cl 0.246 1.879 1.446; Cl 2.374 -0.188 -0.056; C 0.244 -2.771 3.786; C 1.108 -1.606 4.277; C 1.483 -0.923 2.967; O 0.351 -1.137 2.102; C -0.545 -2.118 2.657; H -0.413 -3.194 4.562; H 0.881 -3.581 3.393; H 0.511 -0.928 4.909; H 1.994 -1.922 4.850; H 1.649 0.159 3.042; H 2.366 -1.385 2.497; H -0.840 -2.797 1.847; H -1.441 -1.595 3.026"}}], "notes_on_the_results": {"doubts": ["ωB97M-V lies 0.45 eV outside the other functionals' range for e⁻ + WOCl4(thf) → WOCl3(thf)⁻ + Cl (and over 0.3 eV for 1 more threshold), so the main value is unsure. In smaller compounds of transition metals where it did so, CCSD(T) usually lay towards the others.", "The methods disagree on the spin of WOCl3(thf)⁻: the triplet is lower in PBE0-D3(BJ) and r²SCAN-D4, by up to 0.16 eV. The relaxed WOCl3(thf)⁻ is taken as the singlet in every method.", "In ωB97M-V, WOCl4(thf)⁺ at the neutral's structure slid away from the electronic state that it started in."]}, "run_times": ["ωB97X-D3(BJ) relaxations of a neutral species, with its vibrations, and its single points in four functionals and with spin–orbit coupling, and its ions at that structure, its Hartree–Fock orbitals and its dipole in small fields, in PySCF, 3 runs (18 to 19 atoms): 2,137 to 4,857 s each on 16 vCPUs (AMD EPYC, Intel Xeon).", "search over the ions' shapes, conformers and spins, with the learned potential OrbMol-v2, 5 runs (6 to 19 atoms): 32 to 143 s each on 4 vCPUs (AMD EPYC).", "ωB97X-D3(BJ) relaxations of a cation, with its vibrations, and its single points in four functionals and with spin–orbit coupling, in PySCF, 3 runs (18 to 19 atoms): 1,440 to 3,653 s each on 16 vCPUs (AMD EPYC).", "ωB97X-D3(BJ) relaxations of an anion, with its vibrations, and its single points in four functionals and with spin–orbit coupling, in PySCF, 3 runs (18 to 19 atoms): 2,526 to 4,114 s each on 16 vCPUs (AMD EPYC).", "search over shapes, conformers and spins, with the learned potential OrbMol-v2, 2 runs (18 atoms): 81 to 173 s each on 4 vCPUs (AMD EPYC).", "ωB97X-D3(BJ) relaxations of a neutral species, with its vibrations, and its single points in four functionals and with spin–orbit coupling, and its ions at that structure, its Hartree–Fock orbitals and its dipole in small fields, in PySCF, 3 runs (1 to 13 atoms): 20 to 278 s each on 4 vCPUs (AMD EPYC).", "ωB97X-D3(BJ) relaxations of a cation, with its vibrations, and its single points in four functionals and with spin–orbit coupling, in PySCF, 3 runs (1 to 13 atoms): 7 to 252 s each on 4 vCPUs (AMD EPYC).", "ωB97X-D3(BJ) relaxations of an anion, with its vibrations, and its single points in four functionals and with spin–orbit coupling, in PySCF, 2 runs (1 atoms): 10 to 13 s each on 4 vCPUs (AMD EPYC).", "ωB97X-D3(BJ) relaxations of a neutral species, with its vibrations, and its single points in four functionals and with spin–orbit coupling, and its ions at that structure, its Hartree–Fock orbitals and its dipole in small fields, in PySCF (6 atoms): 1,212 s on 8 vCPUs (AMD EPYC).", "ωB97X-D3(BJ) relaxations of a cation, with its vibrations, and its single points in four functionals and with spin–orbit coupling, in PySCF (6 atoms): 1,241 s on 8 vCPUs (AMD EPYC).", "ωB97X-D3(BJ) relaxations of an anion, with its vibrations, and its single points in four functionals and with spin–orbit coupling, in PySCF (6 atoms): 1,300 s on 8 vCPUs (AMD EPYC).", "ωB97X-D3(BJ) relaxations of an anion, in PySCF (13 atoms): 40 s on 4 vCPUs (Intel Xeon)."]}